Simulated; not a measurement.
{"formula": "VPt2", "space_group": "Immm", "property": "relaxed structure and ground state", "method": {"name": "BLYP", "program": "dft", "in_general": "The crystal is relaxed with density functional theory in a plane-wave PAW code, using BLYP, a GGA functional, with spin. DFT starts from a learned potential's guess (PET-MAD or PET-OMat) where that lies near the starting structure, and from the starting structure too where the guess goes far. A few collinear magnetic orders are tried wherever a moment survives, and the relaxation keeps the starting symmetry unless such an order lowers it. All this is at 0 K, for perfectly ordered crystals, without zero-point energy, spin–orbit coupling, a Hubbard U or long-range dispersion forces."}, "structure": {"cell": {"a": 2.79, "b": 3.857, "c": 8.631}, "sites": [["V", "2a", 0, 0, 0], ["Pt", "4i", 0, 0, 0.3413]], "relaxed_in": "BLYP", "starting_structure": "a measured one from the Crystallography Open Database", "before_relaxation": {"space_group": "Immm", "cell": {"a": 2.73, "b": 3.8, "c": 8.323}, "sites": [["V", "2a", 0, 0, 0], ["Pt", "4i", 0, 0, 0.341]]}}, "values": {"volume_Å3_per_atom": 15.48, "density_g_per_cm3": 15.77, "formation_energy_eV_per_atom": -0.543, "band_gap_eV": 0.0, "magnetic_order": "none"}, "measured": ["Measured at an unlisted temperature: a = 2.730 Å, b = 3.800 Å and c = 8.323 Å (Giessen and Grant, Journal of the Less-Common Metals 8, 114, 1965; COD 1538092). The relaxed volume is 7.6% larger. In the measured cell, the relaxed fractional coordinates put every atom within 0.01 Å of its measured place."], "notes_on_the_results": {"notes": ["Relaxed VPt₂: space group Immm, 3 atoms in the primitive cell, 15.48 Å³ per atom, 15.77 g/cm³", "Neighbours: V has 10 Pt (8 at 2.75 and 2 at 2.95 Å) and 2 V at 2.79 Å [cuboctahedron]. Pt has 7 Pt (1 at 2.74, 2 at 2.79 and 4 at 2.85 Å) and 5 V (4 at 2.75 and 1 at 2.95 Å) [cuboctahedron].", "Formation energy: −0.543 eV per atom, from bcc V (space group Im-3m) and fcc Pt (space group Fm-3m).", "Magnetism: no moments. No lower state came from starting with parallel or opposed spins.", "Band gap (BLYP): none, so it is a metal. The density of states at the Fermi level, averaged over about 0.1 eV, is 0.79 per eV per atom."]}, "run_times": {"this_calculation": ["BLYP single point, 17 runs: from 5 s (3 atoms, 192 k-points, spin-polarised) to 16 s (6 atoms, 400 k-points, spin-polarised, light settings) on 4 vCPUs (Intel Xeon), summing to 2.4 min.", "BLYP relaxation (3 atoms, 960 k-points, 6 steps): 14 s on 4 vCPUs (Intel Xeon).", "BLYP relaxation (3 atoms, 4,608 k-points, 6 steps): 16 s on 16 vCPUs (Intel Xeon).", "BLYP single point with band energies (3 atoms, 960 k-points, bands at 711 k-points): 15 s on 4 vCPUs (Intel Xeon).", "Together these used 16 vCPU-minutes."]}}